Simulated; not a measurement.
{"formula": "ScRu2Sn", "space_group": "Fm-3m", "property": "orbital make-up of the electronic states", "method": {"name": "r²SCAN, with Löwdin's projections of the states", "program": "our DFT code", "known_error": "In our tests on 61 crystals, our DFT code and VASP agreed within 0.05 eV on a centre and 1 point on a share nine times in ten, but another choice of orbitals often changes a share by 10 to 60% of itself, and typically moves a centre by 0.1 eV, or by 0.3 for an early metal's d and 0.7 for a metal's p."}, "notes": ["Our DFT code projects the states on free atoms' orbitals, made orthogonal by Löwdin's method, and our own script averages over energy, so counts and shares are approximate.", "A shell's centre is the mean energy of the middle 80% of its filled states, over all its element's atoms, and its marks are the means around their 10% and 90% points. Its count includes its share of the bonds, so a formally empty shell has one too.", "Energies are from the Fermi level, and states are counted down to −12 eV, or −17 for Sc 3d, Sn 5s and Sn 5p. A shell may have gaps between its marks, so its centre is a mean and needn't be a level. Weight in a distant band can pull a mark far out, and the centre too.", "Densities of states are of both spins, and are converged to about 5%, except beside narrow peaks and in dips. Those at the Fermi level are averaged over about 0.1 eV, so beside a steep edge they take in its tail.", "The rest of the states lies in shells that aren't named, such as most elements' outer s, or in no orbital, as between the atoms. Most metals' empty p shells aren't projected on, so their neighbours' counts and shares take in part of that weight.", "The d shell of Sc is wide enough to take in part of the neighbours' states, so its weight in the filled states and at the Fermi level can be too high.", "These states are calculated without spin–orbit coupling, which would split Sn 5p."], "structure": {"cell": {"a": 6.381}, "sites": [["Sc", "4a", 0, 0, 0], ["Ru", "8c", 0.25, 0.25, 0.25], ["Sn", "4b", 0.5, 0.5, 0.5]], "relaxed_in": "r²SCAN", "starting_structure": "a calculated one from the Materials Project"}, "values": {"filled_shells": {"Sc 3d": {"electrons_per_atom": 1.8, "centre_eV": -1.93, "lower_mark_eV": -4.9, "upper_mark_eV": -0.4}, "Ru 4d": {"electrons_per_atom": 7.6, "centre_eV": -1.64, "lower_mark_eV": -3.7, "upper_mark_eV": -0.4}, "Sn 5s": {"electrons_per_atom": 1.2, "centre_eV": -8.04, "lower_mark_eV": -8.8, "upper_mark_eV": -4.0}, "Sn 5p": {"electrons_per_atom": 2.7, "centre_eV": -3.38, "lower_mark_eV": -4.8, "upper_mark_eV": -1.0}}, "states_at_the_fermi_level_per_eV_per_atom": 0.9, "mean_states_per_eV_per_atom_in_ranges_from_the_fermi_level": {"−1.5 to 0 eV": 1.56, "−0.3 to 0 eV": 1.23, "0 to 0.3 eV": 0.54, "0 to 1.5 eV": 0.19}, "shares_at_the_fermi_level_percent": {"Ru 4d": 68, "Sc 3d": 13, "Sn 5p": 10, "Sn 5s": 2, "the rest": 6}, "states_at_the_fermi_level_per_eV_per_atom_of_its_element": {"Sc 3d": 0.48, "Ru 4d": 1.23, "Sn 5s": 0.071, "Sn 5p": 0.37}}, "ground_state": {"method": "r²SCAN", "program": "our DFT code", "energy_above_hull_meV_per_atom": 0, "magnetic_order": "none"}, "notes_on_the_results": {"notes": ["Within 1.5 eV of the Fermi level the density of states, per eV and atom and averaged over about 0.1 eV, is highest (2.56) at −1.15 eV. It stays above half of that from −1.33 to −0.18 eV. Within 1.5 eV of the Fermi level it is lowest (0.033) at +1.15 eV."]}, "run_times": {"this_property": ["Our DFT code, r²SCAN single point with density of states (4 atoms, 10×10×10 k-mesh, 18×18×18 k-mesh for the density of states): 12 s on 4 vCPUs (AMD EPYC)."]}}